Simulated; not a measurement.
{"series": "Responses to fields and strains: HfO2 with 4 X on cation sites, 2 Ge on cation sites and 2 anion vacancies, in a cell of 32 formula units, stress-free", "what_changes": "the element X", "about": "These values are gathered from the members' own records, and the series may have further members that aren't given here. A pair of members is compared in the methods that have both. The methods disagree on it if two put it in opposite orders, each by more than any stated margin, and it's otherwise too close to tell if one is within that margin. Signs are counted likewise. A percentage is null where the mean size is within the margin. Agreement between methods doesn't show that they're right.", "quantities": [{"quantity": "the polar phase's mean static permittivity", "methods_and_checks": ["DFT, for one domain at 0 K, from structures that the learned potential PET-MAD proposed. Each functional has its own relaxations. Against measurements, the static permittivity of stress-free cells in r²SCAN+rVV10 had errors of −31 to +145% (8 values) in HfO2 and its alloys and −11 to +27% (6 values) in ZrO2 and its alloys."], "members": [{"member": "Al", "note": "In every method the polar cell lies 33 to 37% of the way from the pure phase to the tetragonal phase, so its piezoelectric constants can be far from an undistorted one's. In PBEsol the polar cell would deform if it were wholly free, so its permittivity is only that of a held cell.", "r²SCAN+rVV10": 23.0, "r²SCAN": 23.3, "LDA": 23.9, "HSE06": 23.1}, {"member": "Y", "r²SCAN+rVV10": 22.4, "r²SCAN": 23.0, "PBEsol": 24.1, "LDA": 24.2, "HSE06": 22.4}, {"member": "La", "note": "In every method the polar cell lies 35 to 38% of the way from the pure phase to the tetragonal phase, so its piezoelectric constants can be far from an undistorted one's. In r²SCAN+rVV10 and r²SCAN the polar cell would deform if it were wholly free, so its permittivity is only that of a held cell.", "r²SCAN": 24.9, "PBEsol": 25.6, "HSE06": 24.3}, {"member": "Gd", "r²SCAN+rVV10": 22.0, "r²SCAN": 22.4, "PBEsol": 23.8, "LDA": 23.5, "HSE06": 21.6}]}, {"quantity": "the polar phase's e33, in C/m²", "methods_and_checks": ["DFT, for one domain at 0 K, from structures that the learned potential PET-MAD proposed. Each functional has its own relaxations. Signs are for an axis along the polarisation, as counted from the fluorite structure. This quantity wasn't checked against measurements in HfO2 or ZrO2."], "members": [{"member": "Al", "note": "In every method the polar cell lies 33 to 37% of the way from the pure phase to the tetragonal phase, so its piezoelectric constants can be far from an undistorted one's. In PBEsol the polar cell would deform if it were wholly free.", "r²SCAN": -1.01, "LDA": -0.85, "HSE06": -1.05}, {"member": "Y", "r²SCAN": -0.9, "PBEsol": -1.14, "LDA": -1.62, "HSE06": -0.9}, {"member": "La", "note": "No value in r²SCAN+rVV10. It's unstable against some strain, so nothing that rests on its stiffness is given. In every method the polar cell lies 35 to 38% of the way from the pure phase to the tetragonal phase, so its piezoelectric constants can be far from an undistorted one's. In r²SCAN+rVV10 and r²SCAN the polar cell would deform if it were wholly free.", "HSE06": -1.31}, {"member": "Gd", "r²SCAN": -0.6, "PBEsol": -0.67, "LDA": -0.79, "HSE06": -0.57}]}, {"quantity": "the polar phase's d33 with its plane clamped, in pm/V", "methods_and_checks": ["DFT, for one domain at 0 K, from structures that the learned potential PET-MAD proposed. Each functional has its own relaxations. Signs are for an axis along the polarisation, as counted from the fluorite structure. This quantity wasn't checked against measurements in HfO2 or ZrO2."], "members": [{"member": "Al", "note": "In every method the polar cell lies 33 to 37% of the way from the pure phase to the tetragonal phase, so its piezoelectric constants can be far from an undistorted one's. In PBEsol the polar cell would deform if it were wholly free. The polar phase's softest strain has a modulus of 7 GPa in r²SCAN+rVV10, 28 GPa in r²SCAN, 37 GPa in LDA and 28 GPa in HSE06, so the constants d that involve it are uncertain.", "r²SCAN": -2.93, "LDA": -2.04, "HSE06": -2.85}, {"member": "Y", "r²SCAN": -2.6, "PBEsol": -3.76, "LDA": -6.07, "HSE06": -2.57}, {"member": "La", "note": "No value in r²SCAN+rVV10. It's unstable against some strain, so nothing that rests on its stiffness is given. In every method the polar cell lies 35 to 38% of the way from the pure phase to the tetragonal phase, so its piezoelectric constants can be far from an undistorted one's. In r²SCAN+rVV10 and r²SCAN the polar cell would deform if it were wholly free. The polar phase's softest strain has a modulus of 9 GPa in PBEsol and 3 GPa in HSE06, so the constants d that involve it are uncertain.", "HSE06": -5.35}, {"member": "Gd", "r²SCAN": -1.74, "PBEsol": -1.98, "LDA": -2.17, "HSE06": -1.65}]}, {"quantity": "the tetragonal phase's mean static permittivity", "methods_and_checks": ["DFT, for one domain at 0 K, from structures that the learned potential PET-MAD proposed. Each functional has its own relaxations. Against measurements, the static permittivity of stress-free cells in r²SCAN+rVV10 had errors of −31 to +145% (8 values) in HfO2 and its alloys and −11 to +27% (6 values) in ZrO2 and its alloys."], "members": [{"member": "Al", "note": "In every method the tetragonal cell has distorted with the cell's own period, and only 36 to 46% of the Hf and Zr that could have eight bonds keep them. That can halve its permittivity.", "r²SCAN+rVV10": 22.4, "r²SCAN": 22.7, "PBEsol": 24.2, "LDA": 23.7, "HSE06": 22.0}, {"member": "Y", "note": "In every method the tetragonal cell has distorted with the cell's own period, and only 41 to 77% of the Hf and Zr that could have eight bonds keep them. That can halve its permittivity.", "r²SCAN+rVV10": 30.4, "r²SCAN": 31.7, "PBEsol": 33.0, "LDA": 31.6, "HSE06": 29.9}, {"member": "La", "note": "In every method the tetragonal cell has distorted with the cell's own period, and only 21 to 36% of the Hf and Zr that could have eight bonds keep them. That can halve its permittivity.", "r²SCAN+rVV10": 27.0, "r²SCAN": 32.5, "PBEsol": 28.8, "LDA": 27.2, "HSE06": 26.3}, {"member": "Gd", "note": "In every method the tetragonal cell has distorted with the cell's own period, and only 46 to 51% of the Hf and Zr that could have eight bonds keep them. That can halve its permittivity.", "r²SCAN+rVV10": 31.5, "r²SCAN": 33.9, "PBEsol": 33.8, "LDA": 33.1, "HSE06": 31.9}], "agreement": {"margin": 0.3, "all methods": {"on_each_member's_sign": {"agree": 4, "disagree": 0}, "on_each_pair's_order": {"agree": 5, "disagree": 1}}, "r²SCAN against r²SCAN+rVV10": {"on_each_member's_sign": {"agree": 4, "disagree": 0}, "on_each_pair's_order": {"agree": 5, "disagree": 1}, "mean_difference": 2.38, "mean_absolute_difference_as_percent_of_the_mean_size": 8.5, "mean_absolute_difference_in_changes_between_members_as_percent_of_their_mean_size": 54.4}, "PBEsol against r²SCAN+rVV10": {"on_each_member's_sign": {"agree": 4, "disagree": 0}, "on_each_pair's_order": {"agree": 6, "disagree": 0}, "mean_difference": 2.12, "mean_absolute_difference_as_percent_of_the_mean_size": 7.6, "mean_absolute_difference_in_changes_between_members_as_percent_of_their_mean_size": 9.4}, "LDA against r²SCAN+rVV10": {"on_each_member's_sign": {"agree": 4, "disagree": 0}, "on_each_pair's_order": {"agree": 6, "disagree": 0}, "mean_difference": 1.08, "mean_absolute_difference_as_percent_of_the_mean_size": 3.9, "mean_absolute_difference_in_changes_between_members_as_percent_of_their_mean_size": 14.0}, "HSE06 against r²SCAN+rVV10": {"on_each_member's_sign": {"agree": 4, "disagree": 0}, "on_each_pair's_order": {"agree": 6, "disagree": 0}, "mean_difference": -0.3, "mean_absolute_difference_as_percent_of_the_mean_size": 1.8, "mean_absolute_difference_in_changes_between_members_as_percent_of_their_mean_size": 11.1}}}, {"quantity": "the monoclinic phase's mean static permittivity", "methods_and_checks": ["DFT, for one domain at 0 K, from structures that the learned potential PET-MAD proposed. Each functional has its own relaxations. Against measurements, the static permittivity of stress-free cells in r²SCAN+rVV10 had errors of −31 to +145% (8 values) in HfO2 and its alloys and −11 to +27% (6 values) in ZrO2 and its alloys."], "members": [{"member": "Al", "r²SCAN+rVV10": 18.0, "r²SCAN": 18.8, "PBEsol": 18.8, "LDA": 17.5, "HSE06": 17.8}, {"member": "Y", "r²SCAN+rVV10": 16.8, "r²SCAN": 17.3, "PBEsol": 17.7, "LDA": 16.9, "HSE06": 16.8}, {"member": "La", "note": "In r²SCAN+rVV10, r²SCAN and HSE06 the monoclinic cell lies 25 to 26% of the way from the pure phase to the polar phase, so its permittivity can be far from an undistorted one's.", "r²SCAN+rVV10": 19.5, "r²SCAN": 20.0, "PBEsol": 20.5, "LDA": 19.1, "HSE06": 19.4}, {"member": "Gd", "note": "Its own record lists a doubt. Of two searches for the stress-free monoclinic phase, before any neutral vacancy was added, the less distorted cell was kept, which lay 19% of the way to another phase or variant. The other, at 39%, was 5 meV per formula unit lower in r²SCAN+rVV10.", "r²SCAN+rVV10": 17.3, "r²SCAN": 17.8, "PBEsol": 18.0, "LDA": 17.1, "HSE06": 17.3}], "agreement": {"margin": 0.2, "all methods": {"on_each_member's_sign": {"agree": 4, "disagree": 0}, "on_each_pair's_order": {"agree": 5, "disagree": 0, "too_close_to_tell": 1}}, "r²SCAN against r²SCAN+rVV10": {"on_each_member's_sign": {"agree": 4, "disagree": 0}, "on_each_pair's_order": {"agree": 6, "disagree": 0}, "mean_difference": 0.575, "mean_absolute_difference_as_percent_of_the_mean_size": 3.2, "mean_absolute_difference_in_changes_between_members_as_percent_of_their_mean_size": 10.2}, "PBEsol against r²SCAN+rVV10": {"on_each_member's_sign": {"agree": 4, "disagree": 0}, "on_each_pair's_order": {"agree": 6, "disagree": 0}, "mean_difference": 0.85, "mean_absolute_difference_as_percent_of_the_mean_size": 4.7, "mean_absolute_difference_in_changes_between_members_as_percent_of_their_mean_size": 11.4}, "LDA against r²SCAN+rVV10": {"on_each_member's_sign": {"agree": 4, "disagree": 0}, "on_each_pair's_order": {"agree": 5, "disagree": 0, "too_close_to_tell": 1}, "mean_difference": -0.25, "mean_absolute_difference_as_percent_of_the_mean_size": 1.7, "mean_absolute_difference_in_changes_between_members_as_percent_of_their_mean_size": 22.7}, "HSE06 against r²SCAN+rVV10": {"on_each_member's_sign": {"agree": 4, "disagree": 0}, "on_each_pair's_order": {"agree": 6, "disagree": 0}, "mean_difference": -0.075, "mean_absolute_difference_as_percent_of_the_mean_size": 0.4, "mean_absolute_difference_in_changes_between_members_as_percent_of_their_mean_size": 8.0}}}]}